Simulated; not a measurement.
{"kind": "the pinning of a ferroelectric domain wall by a point defect", "material": "Hf₀.₅Zr₀.₅O₂ (ordered, in planes that alternate along c)", "phase": "the polar orthorhombic phase (Pca2₁), with its long axis a, its polar and spacer layers of oxygen stacked along b, and its polar axis c. Its non-polar parent is taken as the cubic fluorite", "condition": "a bulk crystal strained across its polar axis, by +1% in both directions, with c relaxed, as in a film", "wall": "180° wall on (010), with the tetragonal pattern kept and the polar layers in register", "domains": "B is A under the operation (−a,b,−c) about a cation's site of the cubic fluorite. The tetragonal pattern is the oxygen columns' alternating shift along a.", "route": "As the wall moves, each oxygen stays within its own tetrahedron of cations.", "defect": "Al in place of Hf, with a charge of −1", "site": "at (0, 0, 0) of the non-polar parent's cell", "method": "Plane-wave PAW DFT at 0 K, with no applied field and no zero-point energy, in our DFT code, whose builds are named with the runs below. The main method is r²SCAN+rVV10, on whose forces the structures were relaxed. The periodic cell has 216 sites and two walls, and is 46 Å long. Its vectors are held at the clean cell's, midway through a step. The defect repeats every 7.3 Å along the wall, one to 53 Å², and every energy is for that area. A uniform background balances its charge, with no correction. Its images make a charged sheet, whose field can attract a wall that is more polarisable than a domain. One wall was put at 4 places, 5.1 Å apart. At each, the defect began on its own site, wherever the switching had carried that, and its diffusion wasn't searched. Deep in a domain the defect lies 14.1 Å or more from either wall. Each time DFT relaxed it, the learned potential PET-MAD then relaxed 11 shaken copies, and DFT tried the lowest other forms that it found, and those from the wall's other places, if any. PET-MAD also relaxed up to 12 starts each time with one nearby oxygen moved by about 1 Å. DFT tried up to three low forms from those, and any like forms from the other places, short of a hop, which lowered none of the structures. A wall's stated distance leaves out any slide or lean of under a fifth of a step. At its lowest place, the host's moves and any empty site count from a clean cell whose wall lies only about there, which can shift them by 0.1 Å or more. A climbing elastic band joins each place to the next. It began on the clean wall's path, and on another too where PET-MAD found a lower one from other orders of the moving rows. The values in r²SCAN, PBEsol, LDA and HSE06 are single points on the main method's structures, stretched to each one's own lattice, which tend to agree better than separate relaxations would. At this wall the LDA can favour the form halfway through a step, where it usually has no point. So its barriers, which count from a band's ends, can lie far under its highest climbs, as they did by 21 to 69% in three alloys that are rich in Zr. Our DFT code's energies are on a shifted 2×2×1 k-mesh, at a cutoff of 540 eV (510 in HSE06). Its search for lower electronic states was on for each of those points, which were closed shells, without spin.", "numerical_checks": "For 55 cases in AlN, GaN and ZnO, a cell of 1.5 or 2 times the area, with longer columns, changed 54 bindings by 0.012 eV on average (7% of their mean size, and 0.15 eV at most, though some under 0.04 eV rose by half or more), and one by 0.22 eV, or 46% (GaN's N vacancy with a charge of +3, which took another form in the wider cell). But the barrier through the defect, less the clean wall's, fell in 46 of the 47 that have one, on average by about 100% of its mean size, and in nine enough to change its sign. For three defects in PbTiO₃, at 2.25 times the area, those two changes were 27% and 87%. For six at HfO₂'s Pbca wall, at twice the area, they were 7% and 104%, and for a charged vacancy the second changed sign. At another of HfO₂'s (010) walls three bindings fell by 8 to 38%, most for a charged vacancy that had held the wall partway through a step. So barriers, and such bindings, hold only for the cell that is named. Other walls of fluorites, and the niobates, hadn't been compared so. In 16 cases VASP's bindings on the same structures differed by 4% on average. Three times as many shaken copies changed none of 15 defects in AlN, HfO₂ and PbTiO₃ by over 1 meV, but shakes can miss a lower form altogether. Only fluorites can have had such starts, and the method says if they did. ", "series": ["The 180° wall on (010), with the tetragonal pattern kept and the polar layers in register, moving so that each oxygen stays within its own tetrahedron of cations, in Hf₀.₅Zr₀.₅O₂ (ordered, in planes that alternate along c), a bulk crystal strained across its polar axis, by +1% in both directions, with c relaxed, as in a film, with a defect at (0, 0, 0) of the non-polar parent's cell, in a supercell of 216 sites, changing the defect", "The 180° wall on (010), with the tetragonal pattern kept and the polar layers in register, moving so that each oxygen stays within its own tetrahedron of cations, in Hf₀.₅Zr₀.₅O₂ (ordered, in planes that alternate along c), with Al in place of Hf, with a charge of −1, at (0, 0, 0) of the non-polar parent's cell, changing the biaxial strain"], "lab_check": "No measured wall energy, barrier or binding energy was found for HfO₂ or ZrO₂, so these values are unchecked. Of the first twelve 180° walls calculated in Hf₀.₅Zr₀.₅O₂, the main method's lowest is the one that is locally Pbca, which is the one that has been imaged (PMC8814215). That is a weak test, since earlier calculations agree. A preprint's line scans find more La at two of HfO₂'s walls than in the domains (arXiv:2603.15041), and our mark, set beforehand, was that La paired with a vacancy binds by over 0.05 eV at more than half of the walls. It does so at four of the six that were calculated, one of them by only 0.07 eV, and the other two give no binding, since the vacancy hops. That too is weak, as it tests only a sign, and our rule for telling a hop was settled after those runs.", "doubts": ["Some of these results are doubtful; see the notes after them."], "frame": "The wall lies in the xy plane, with the domain A above it and B below, and a step moves it upwards, so that B grows. From the non-polar parent, A's cations are shifted against its anions towards +x, and B's towards −x, and at a 90° wall both towards +z as well. A row is a line of atoms along x.", "meanings": "The binding energy is how far the lowest of the wall's places lies below the defect deep in the domain that it prefers. It's about zero or negative for a defect that repels the wall. The highest climb is the largest rise from any place to a later one as the wall passes, where steps beyond those calculated are taken to have the clean barrier.", "binding_energy_eV": {"r²SCAN+rVV10": 0.356, "r²SCAN": 0.39, "PBEsol": 0.354, "LDA": 0.388, "HSE06": 0.402}, "energy_deep_in_B_less_that_deep_in_A_eV": {"r²SCAN+rVV10": 0.0, "r²SCAN": 0.001, "PBEsol": 0.0, "LDA": -0.001, "HSE06": 0.001}, "clean_wall's_barrier_eV": {"r²SCAN+rVV10": 0.187, "r²SCAN": 0.203, "PBEsol": 0.179, "LDA": 0.138, "HSE06": 0.206}, "highest_climb_to_pass_the_defect_upwards_and_downwards_eV": {"r²SCAN+rVV10": [0.543, 0.543], "r²SCAN": [0.595, 0.593], "PBEsol": [0.533, 0.533], "LDA": [0.526, 0.527], "HSE06": [0.61, 0.608]}, "agreement": "The methods agree on the sign of the defect's binding energy to the wall, and span 12% of the largest value. The methods agree on the sign of the highest climb to pass the defect, in the harder direction, less the clean wall's barrier, and span 12% of the largest value.", "as_the_wall_passes": {"states": ["defect deep in A", "wall 9.0 Å below the defect", "top of band 1", "wall 2.1 Å below the defect", "top of band 2", "wall 1.3 Å above the defect", "top of band 3", "wall 3.8 Å above the defect", "defect deep in B"], "energies_eV": {"r²SCAN+rVV10": [0.0, -0.02, 0.064, -0.356, -0.188, -0.351, -0.189, -0.211, 0.0], "r²SCAN": [0.0, -0.019, 0.078, -0.325, -0.179, -0.39, -0.171, -0.188, 0.001], "PBEsol": [0.0, -0.018, 0.071, -0.292, -0.149, -0.354, -0.152, -0.176, 0.0], "LDA": [0.0, -0.019, 0.032, -0.389, -0.195, -0.312, -0.191, -0.233, -0.001], "HSE06": [0.0, -0.018, 0.085, -0.288, -0.15, -0.402, -0.153, -0.163, 0.001]}}, "in_r²SCAN+rVV10": {"clean_wall_energy_mJ_per_m2": 322, "single_domain": {"lattice_Å": {"a": 5.303, "b": 5.089, "c": 5.032}, "tensile_stress_GPa": {"a": 4.4, "b": 4.6, "c": 0.0}, "change_of_polarisation_as_the_wall_passes_by_Berry_phases_µC_per_cm2": 100.6}, "deep_in_A": {"Al in place of Hf": {"distances_to_the_nearest_counter_ions_Å": [1.89, 1.92, 1.99, 2.0, 2.02, 2.15, 2.82, 3.31], "Bader_charge": 2.59}, "furthest_move_of_a_host_atom": "O, by 0.35 Å"}, "deep_in_B": {"Al in place of Hf": {"distances_to_the_nearest_counter_ions_Å": [1.89, 1.92, 1.99, 2.0, 2.02, 2.14, 2.82, 3.31], "Bader_charge": 2.59}, "furthest_move_of_a_host_atom": "O, by 0.34 Å"}, "at_the_lowest_of_the_wall's_places": {"Al in place of Hf": {"distances_to_the_nearest_counter_ions_Å": [1.82, 1.84, 1.85, 1.85, 2.58, 2.63, 2.64, 2.74], "Bader_charge": 2.58}, "furthest_move_of_a_host_atom": "O, by 0.33 Å"}}, "from_the_last_filled_level_to_the_first_empty_one_on_the_k-mesh_deep_in_A_deep_in_B_and_at_the_lowest_place_eV": {"about": "The charged sheet bends the bands across this cell, which can narrow these by 1 eV or more, and in a squat cell its images can widen them. So they're neither the crystal's gap nor a lone defect's level.", "r²SCAN+rVV10": [4.21, 4.2, 4.1], "HSE06": [5.27, 5.26, 5.16], "with_the_walls_and_no_defect": {"r²SCAN+rVV10": 4.42, "HSE06": 5.54}}, "structure_in_r²SCAN+rVV10": {"about": "The atoms within 3.9 Å of the defect at the lowest of the wall's places, in Å from it.", "atoms": ["Al 0.000 0.000 0.000", "O 0.986 -0.906 -1.239", "O -1.204 0.932 -1.027", "O -1.079 -1.039 1.080", "O 1.148 0.979 1.067", "O 1.427 -1.681 1.331", "O -1.366 1.587 1.589", "O 1.348 1.702 -1.510", "O -1.502 -1.747 -1.487", "Zr 2.406 -0.084 2.411", "Zr 2.385 0.008 -2.477", "Zr -2.453 -0.116 2.437", "Zr -2.447 0.023 -2.484", "Zr -2.429 2.528 0.084", "Hf -0.027 -2.516 2.450", "Zr 2.506 2.560 -0.048", "Hf -0.005 -2.614 -2.519", "O 0.719 -0.722 3.526", "Zr -2.527 -2.744 -0.048", "Hf -0.011 2.781 -2.540", "Zr 2.603 -2.775 0.084", "Hf -0.046 2.869 2.516"]}, "notes_on_the_results": {"doubts": ["From 2 of its places all or part of the flat wall leant or moved, as it relaxed or in the search for lower forms.", "At its lowest place the wall is partway through a step. Holding it there costs more for a larger area, so the binding depends on the defects' spacing."]}, "run_times": ["r²SCAN+rVV10 relaxation of the unit cell in our DFT code, with starts or steps proposed by the learned potential PET-MAD, and its Berry phases, 2 runs (12 atoms): 55 to 118 s each on 8 vCPUs (AMD EPYC).", "r²SCAN+rVV10 relaxations and elastic bands of a clean wall in our DFT code, with starts or steps proposed by the learned potential PET-MAD and a rough term for long-range fields (108 atoms): 3,189 s on 16 vCPUs (Intel Xeon).", "r²SCAN+rVV10 single points in our DFT code, with a search for lower electronic states, 3 runs (108 to 216 atoms): 496 to 2,395 s each on 16 vCPUs (AMD EPYC, Intel Xeon).", "r²SCAN+rVV10 relaxations and elastic bands of the clean wall in the defect's cell, in our DFT code, with starts or steps proposed by the learned potential PET-MAD (216 atoms): 3,332 s on 32 vCPUs (Intel Xeon).", "r²SCAN+rVV10 relaxations of the defect with the wall at one place, in our DFT code, with starts or steps proposed by the learned potential PET-MAD, 6 runs (216 atoms): 416 to 1,134 s each on 16 vCPUs (AMD EPYC, Intel Xeon).", "r²SCAN+rVV10 relaxations in our DFT code, where the defect's forms at the wall's places differed, from each other's (216 atoms): 3,131 s on 16 vCPUs (AMD EPYC).", "a search by the learned potential PET-MAD for forms of the defect with one anion moved far, and r²SCAN+rVV10 relaxations in our DFT code of any low ones, 6 runs: 94 to 209 s each on 16 vCPUs (AMD EPYC, Intel Xeon).", "r²SCAN+rVV10 elastic bands of one step of the wall, in our DFT code, with starts or steps proposed by the learned potential PET-MAD, 3 runs (216 atoms): 2,044 to 4,976 s each on 16 vCPUs (AMD EPYC, Intel Xeon).", "r²SCAN relaxation of the unit cell in our DFT code, with starts or steps proposed by the learned potential PET-MAD, and its Berry phases, 2 runs (12 atoms): 61 to 97 s each on 8 vCPUs (AMD EPYC).", "r²SCAN single points in our DFT code, with a search for lower electronic states, 2 runs (216 atoms): 2,621 to 2,855 s each on 16 vCPUs (Intel Xeon).", "PBEsol relaxation of the unit cell in our DFT code, with starts or steps proposed by the learned potential PET-MAD, and its Berry phases, 2 runs (12 atoms): 62 to 91 s each on 8 vCPUs (AMD EPYC).", "PBEsol single points in our DFT code, with a search for lower electronic states, 2 runs (216 atoms): 517 to 692 s each on 16 vCPUs (AMD EPYC, Intel Xeon).", "LDA relaxation of the unit cell in our DFT code, with starts or steps proposed by the learned potential PET-MAD, and its Berry phases, 2 runs (12 atoms): 55 to 94 s each on 8 vCPUs (AMD EPYC).", "LDA single points in our DFT code, with a search for lower electronic states, 2 runs (216 atoms): 250 to 713 s each on 16 vCPUs (AMD EPYC, Intel Xeon).", "HSE06 relaxation of the unit cell in our DFT code, with starts or steps proposed by the learned potential PET-MAD, 2 runs (12 atoms): 60 to 105 s each on 8 vCPUs (AMD EPYC).", "HSE06 single points in our DFT code, with a search for lower electronic states, 2 runs (216 atoms): 3,801 to 12,714 s each on 32 vCPUs (Intel Xeon)."]}